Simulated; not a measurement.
{"formula": "ErYO2Te", "space_group": "P2_1/m", "property": "band gap", "method": {"name": "HSE06, without phonons or spin–orbit coupling, but for the values that name the coupling", "program": "our DFT code", "known_error": "In our tests on six semiconductors with 4f electrons in the core, HSE06's gap was narrower than the measured one, mostly an edge of absorption, by 0.35 eV on average and by up to 0.6."}, "notes": ["HSE06's band edges were sought on its k-mesh, at points where the ground state's bands lie at or near their edges, and where its own levels pointed to a narrower gap. So a place that symmetry doesn't fix is usually taken from those bands, and is only rough.", "Real 4f levels can lie within the gap, and absorb light below it.", "Coordinates of k are in the reciprocal axes of the conventional cell.", "The remaining notes are on the crystal's structure and ground state.", "Er is calculated as trivalent, with its 4f electrons held in the core, so their moment and levels are left out. Its PAW file is pslibrary's, regenerated with an added f projector that was set by agreement with VASP.", "The ground state's values with spin–orbit coupling are our DFT code's without it, plus the changes that VASP finds in r²SCAN, since our DFT code can't add it with our PAW files that hold 4f electrons in the core."], "structure": {"cell": {"a": 6.731, "b": 4.039, "c": 7.671, "beta": 106.59}, "sites": [["Er", "2e", 0.1595, 0.25, 0.4115], ["Y", "2e", 0.1684, 0.25, 0.922], ["O", "2e", 0.9812, 0.25, 0.1242], ["O", "2e", 0.9911, 0.25, 0.619], ["Te", "2e", 0.5469, 0.25, 0.7575]], "relaxed_in": "r²SCAN", "starting_structure": "a calculated one from the Alexandria database"}, "values": {"band_gap_eV": 2.6, "gap_type": "indirect", "valence_top_at": "Γ", "conduction_bottom_at": "near k = (0.5, 0.44, −0.5)", "least_direct_gap_eV": 3.18, "least_direct_gap_at": "zone-boundary point k = (0.5, 0, 0)", "band_gap_with_spin_orbit_eV": 2.5, "least_direct_gap_with_spin_orbit_eV": 3.1}, "ground_state": {"method": "r²SCAN", "program": "our DFT code", "energy_above_hull_meV_per_atom": 0, "band_gap_eV": 2.22, "band_gap_with_spin_orbit_eV": 2.12, "magnetic_order_without_4f_moments": "none"}, "notes_on_the_results": {"notes": ["The gap with spin–orbit coupling is HSE06's, less the 0.10 eV that the coupling takes from the gap in VASP's r²SCAN on this structure. That is only an estimate. The least direct gap with it is estimated in the same way. The coupling can't be added in our DFT code, since our PAW files with 4f electrons in the core are only scalar-relativistic."]}, "run_times": {"this_property": ["Our DFT code, HSE06 single point with band energies (10 atoms, 50 k-points, bands at 7 k-points): 1.8 min on 16 vCPUs (Intel Xeon)."]}}